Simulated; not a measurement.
{"formula": "U3Fe2Si7", "space_group": "Cmmm", "property": "orbital make-up of the electronic states", "method": {"name": "r²SCAN, with Löwdin's projections of the states", "program": "our DFT code", "known_error": "In our tests on 61 crystals, our DFT code and VASP agreed within 0.05 eV on a centre and 1 point on a share nine times in ten, but another choice of orbitals often changes a share by 10 to 60% of itself, and typically moves a centre by 0.1 eV, or by 0.3 for an early metal's d and 0.7 for a metal's p."}, "notes": ["Our DFT code projects the states on free atoms' orbitals, made orthogonal by Löwdin's method, and our own script averages over energy, so counts and shares are approximate.", "A shell's centre is the mean energy of the middle 80% of its filled states, over all its element's atoms, and its marks are the means around their 10% and 90% points. Its count includes its share of the bonds, so a formally empty shell has one too.", "Energies are from the Fermi level, and states are counted down to −12 eV, or −17 for U 6d and Si 3p. A shell may have gaps between its marks, so its centre is a mean and needn't be a level. Weight in a distant band can pull a mark far out, and the centre too.", "In reality the 5f states of U are much changed by spin–orbit coupling and by correlation, which are left out, so their figures are only a rough guide.", "Densities of states are of both spins, and are converged to about 5%, except beside narrow peaks and in dips. Those at the Fermi level are averaged over about 0.1 eV, so beside a steep edge they take in its tail.", "The rest of the states lies in shells that aren't named, such as most elements' outer s, or in no orbital, as between the atoms. Most metals' empty p shells aren't projected on, so their neighbours' counts and shares take in part of that weight.", "The d shell of U is wide enough to take in part of the neighbours' states, so its weight in the filled states and at the Fermi level can be too high.", "The remaining notes are on the crystal's structure and ground state.", "A partly filled 5f shell has several states in r²SCAN, and a calculation can end in one that is up to 0.1 eV per atom above the lowest, with another gap and another ranking of the magnetic orders. In our tests, r²SCAN's volumes for metals with moments on uranium ran from 4% too small to 7% too large.", "DFT can miss strong correlation in the 5f bands of uranium, so the real states at the Fermi level may be quite different.", "r²SCAN can give a metal moments that are too large, or that the real one lacks, and can choose the wrong order."], "caution": "The crystal's structure or ground state is in some doubt; see the notes after the results.", "structure": {"cell": {"a": 3.979, "b": 24.59, "c": 4.034}, "sites": [["U", "2a", 0, 0, 0], ["U", "4j", 0, 0.3164, 0.5], ["Fe", "4i", 0, 0.1268, 0], ["Si", "2c", 0.5, 0, 0.5], ["Si", "4i", 0, 0.2202, 0], ["Si", "4i", 0, 0.4136, 0], ["Si", "4j", 0, 0.0868, 0.5]], "relaxed_in": "r²SCAN", "starting_structure": "a measured one from the Crystallography Open Database"}, "values": {"filled_shells": {"U 6d": {"electrons_per_atom": 3.1, "centre_eV": -3.64, "lower_mark_eV": -8.8, "upper_mark_eV": -0.8}, "U 5f": {"electrons_per_atom": 2.9, "centre_eV": -0.85, "lower_mark_eV": -2.8, "upper_mark_eV": -0.3}, "Fe 3d": {"electrons_per_atom": 7.1, "centre_eV": -2.01, "lower_mark_eV": -4.1, "upper_mark_eV": -0.7}, "Si 3p": {"electrons_per_atom": 2.5, "centre_eV": -3.54, "lower_mark_eV": -7.6, "upper_mark_eV": -1.2}}, "states_at_the_fermi_level_per_eV_per_atom": 0.4, "mean_states_per_eV_per_atom_in_ranges_from_the_fermi_level": {"−1.5 to 0 eV": 0.97, "−0.3 to 0 eV": 0.49, "0 to 0.3 eV": 0.58, "0 to 1.5 eV": 1.24}, "shares_at_the_fermi_level_percent": {"U 5f": 53, "Fe 3d": 19, "U 6d": 13, "Si 3p": 10, "the rest": 5}, "states_at_the_fermi_level_per_eV_per_atom_of_its_element": {"U 6d": 0.22, "U 5f": 0.86, "Fe 3d": 0.45, "Si 3p": 0.07}}, "ground_state": {"method": "r²SCAN", "program": "our DFT code", "energy_above_hull_meV_per_atom": 0, "magnetic_order": "antiferromagnetic"}, "notes_on_the_results": {"notes": ["Within 1.5 eV of the Fermi level the density of states, per eV and atom and averaged over about 0.1 eV, is highest (2.11) at +1.20 eV. Within 1.5 eV of the Fermi level it is lowest (0.40) at +0.05 eV.", "The remaining notes are on the crystal's structure and ground state.", "The ground state's moments on uranium are the spins alone, without the orbital moments that spin–orbit coupling brings. The real moments on uranium, and their order, may be quite different, and in many such metals they vanish.", "Spin–orbit coupling takes the ground state's density of states at the Fermi level from 0.40 to 0.68 per eV per atom. So large a change may come from a sharp peak, and is then unreliable."]}, "run_times": {"this_property": ["Our DFT code, r²SCAN single point with density of states (24 atoms, 9×9×9 k-mesh, 17×17×17 k-mesh for the density of states, spin-polarised): 12 min on 16 vCPUs (AMD EPYC)."]}}